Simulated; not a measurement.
{"formula": "Ag4HgCl7", "space_group": "P-1", "property": "electric field gradients and quadrupole couplings", "method": {"name": "r²SCAN+rVV10", "program": "dft", "known_error": "These runs use's own PAW data, which differ from the ground state's."}, "notes": ["The gradients are for atoms at rest. Vzz is the tensor's principal value of largest size. A coupling is the size of eQVzz/h, for the isotope's tabulated quadrupole moment Q (Stone, IAEA, INDC(NDS)-0833, 2021). A site's number counts its element's sites in the structure's order.", "Spin–orbit coupling is left out, which can move the gradients at and beside Hg. In our tests it moved some heavy elements' by next to nothing, and Bi's in Bi₂Se₃ by over half.", "We haven't compared a gradient at Hg with measurement, so the known error doesn't cover it.", "The remaining notes are on the crystal's structure and ground state.", "By the formula's charges, there are holes on its Ag, its Hg or its anions, which r²SCAN+rVV10 may spread too far. So the real crystal may have moments or a gap, as most other salts with such holes do in our calculations."], "structure": {"cell": {"a": 3.79, "b": 6.516, "c": 11.859, "alpha": 77.38, "beta": 88.82, "gamma": 73.8}, "sites": [["Ag", "2i", 0.1465, 0.205, 0.5827], ["Ag", "2i", 0.4018, 0.6198, 0.7342], ["Hg", "1a", 0, 0, 0], ["Cl", "1h", 0.5, 0.5, 0.5], ["Cl", "2i", 0.0304, 0.3374, 0.783], ["Cl", "2i", 0.2092, 0.0936, 0.3604], ["Cl", "2i", 0.5039, 0.7651, 0.9294]], "relaxed_in": "r²SCAN+rVV10", "starting_structure": "a calculated one from the Alexandria database"}, "values": {"sites": {"Ag1": {"Vzz_1e21_V_per_m2": -5.44, "asymmetry": 0.2}, "Ag2": {"Vzz_1e21_V_per_m2": 2.23, "asymmetry": 0.28}, "Hg": {"Vzz_1e21_V_per_m2": -46.9, "asymmetry": 0.24, "Vzz_axis": "towards a neighbouring Cl", "isotope": "201Hg", "quadrupole_coupling_size_MHz": 439, "highest_NQR_line_MHz": 221}, "Cl1": {"Vzz_1e21_V_per_m2": -8.84, "asymmetry": 0.29, "isotope": "35Cl", "quadrupole_coupling_size_MHz": 17.5, "highest_NQR_line_MHz": 8.85}, "Cl2": {"Vzz_1e21_V_per_m2": -3.84, "asymmetry": 0.62, "isotope": "35Cl", "quadrupole_coupling_size_MHz": 7.58, "highest_NQR_line_MHz": 4.02}, "Cl3": {"Vzz_1e21_V_per_m2": -9.88, "asymmetry": 0.33, "isotope": "35Cl", "quadrupole_coupling_size_MHz": 19.5, "highest_NQR_line_MHz": 9.93}, "Cl4": {"Vzz_1e21_V_per_m2": 19.4, "asymmetry": 0.48, "isotope": "35Cl", "quadrupole_coupling_size_MHz": 38.3, "highest_NQR_line_MHz": 19.9}}}, "ground_state": {"method": "r²SCAN+rVV10", "program": "dft", "energy_above_hull_meV_per_atom": 9, "magnetic_order": "none"}, "notes_on_the_results": {"notes": ["At Ag1, Ag2, Cl1, Cl2, Cl3 and Cl4, a coarser mesh of k-points may change the gradient by up to a quarter, or by 0.04 × 10²¹ V/m² where it is small.", "The remaining notes are on the crystal's structure and ground state.", "The ground state's Fermi level lies about 0.3 eV below a gap of about 1.9 eV, with 1 hole between them for every 12 atoms."]}, "run_times": {"this_property": ["r²SCAN+rVV10 single point with electric field gradients (12 atoms, 756 k-points): 20 s on 16 vCPUs (AMD EPYC).", "r²SCAN+rVV10 single point with electric field gradients on a coarser k-mesh as a check (12 atoms, 352 k-points): 2.1 min on 4 vCPUs (Intel Xeon).", "Together these used 14 vCPU-minutes."]}}